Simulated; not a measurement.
{"series": "Permittivity and gap: anatase TiO₂ with n times 1 S for O, with its cations in a quasi-random order, stress-free", "what_changes": "the share", "about": "These values are gathered from the members' own records, and the series may have further members that aren't given here. A pair of members is compared in the methods that have both. The methods disagree on it if two put it in opposite orders, each by more than any stated margin, and it's otherwise too close to tell if one is within that margin. Signs are counted likewise. A percentage is null where the mean size is within the margin. Agreement between methods doesn't show that they're right.", "quantities": [{"quantity": "1000 over the mean static permittivity", "methods_and_checks": [{"for": ["n = 0"], "about": "DFT in VASP at 0 K, in small ordered cells, from structures that the learned potential PET-MAD proposed. Each functional has its own relaxations. A ferroelectric cell's permittivity is that of one frozen domain. So a dopant or strain that makes it more polar can lower it here, and yet raise it at room temperature, by bringing the Curie point nearer. No such permittivity has a check against measurements. Of the checks against measurements that bear on such cells, r²SCAN+rVV10 passed 1 and missed 2, as the members' records say."}, {"for": ["n = 1 in 16 formula units, Ti₁₆O₃₁S", "n = 1 in 8 formula units, Ti₈O₁₅S"], "about": "DFT in VASP at 0 K, in small ordered cells, from structures that the learned potential PET-MAD proposed. Each functional has its own relaxations. A ferroelectric cell's permittivity is that of one frozen domain. So a dopant or strain that makes it more polar can lower it here, and yet raise it at room temperature, by bringing the Curie point nearer. No such permittivity has a check against measurements. Of the checks against measurements that bear on such cells, r²SCAN+rVV10 passed 1 and missed 3, as the members' records say. It missed the check of changes with doping and alloying. A doped cell is one arrangement in one shape of cell, either of which can decide the sign of a change."}], "members": [{"member": "n = 0", "r²SCAN+rVV10": 21.0, "PBEsol": 19.3, "LDA": 22.4}, {"member": "n = 1 in 16 formula units, Ti₁₆O₃₁S", "note": "By formal charges, its ions' shifts give a polarisation in µC/cm² of 7.8 in r²SCAN+rVV10, 8.1 in PBEsol and 8 in the LDA. Its own record lists a doubt.", "r²SCAN+rVV10": 19.6, "PBEsol": 18.1, "LDA": 19.2}, {"member": "n = 1 in 8 formula units, Ti₈O₁₅S", "note": "By formal charges, its ions' shifts give a polarisation in µC/cm² of 13.9 in r²SCAN+rVV10, 14.2 in PBEsol and 14.2 in the LDA. Its own record lists a doubt.", "r²SCAN+rVV10": 18.9, "PBEsol": 17.7, "LDA": 12.2}], "agreement": {"margin": 0.4, "all methods": {"on_each_member's_sign": {"agree": 3, "disagree": 0}, "on_each_pair's_order": {"agree": 2, "disagree": 0, "too_close_to_tell": 1}}, "PBEsol against r²SCAN+rVV10": {"on_each_member's_sign": {"agree": 3, "disagree": 0}, "on_each_pair's_order": {"agree": 2, "disagree": 0, "too_close_to_tell": 1}, "mean_difference": -1.47, "mean_absolute_difference_as_percent_of_the_mean_size": 7.4, "mean_absolute_difference_in_changes_between_members_as_percent_of_their_mean_size": 23.8}, "LDA against r²SCAN+rVV10": {"on_each_member's_sign": {"agree": 3, "disagree": 0}, "on_each_pair's_order": {"agree": 3, "disagree": 0}, "mean_difference": -1.9, "mean_absolute_difference_as_percent_of_the_mean_size": 14.3, "mean_absolute_difference_in_changes_between_members_as_percent_of_their_mean_size": 385.7}}}, {"quantity": "the permittivity between fields of ±1 MV/cm along the most polarisable axis", "methods_and_checks": [{"for": ["n = 0"], "about": "DFT in VASP at 0 K, in small ordered cells, from structures that the learned potential PET-MAD proposed. Each functional has its own relaxations. Of the checks against measurements that bear on such cells, r²SCAN+rVV10 passed none and missed 1, as the members' records say."}, {"for": ["n = 1 in 16 formula units, Ti₁₆O₃₁S", "n = 1 in 8 formula units, Ti₈O₁₅S"], "about": "DFT in VASP at 0 K, in small ordered cells, from structures that the learned potential PET-MAD proposed. Each functional has its own relaxations. Of the checks against measurements that bear on such cells, r²SCAN+rVV10 passed none and missed 1, as the members' records say. A doped cell is one arrangement in one shape of cell, either of which can decide the sign of a change."}], "members": [{"member": "n = 0", "r²SCAN+rVV10": 57.3, "PBEsol": 62.6, "LDA": 53.1}, {"member": "n = 1 in 16 formula units, Ti₁₆O₃₁S", "note": "The field switches it in r²SCAN+rVV10 and PBEsol. Its own record lists a doubt.", "r²SCAN+rVV10": 90.4, "PBEsol": 95.1, "LDA": 71.2}, {"member": "n = 1 in 8 formula units, Ti₈O₁₅S", "note": "Its own record lists a doubt.", "r²SCAN+rVV10": 79.0, "PBEsol": 82.3, "LDA": 94.0}], "agreement": {"margin": 2.4, "all methods": {"on_each_member's_sign": {"agree": 3, "disagree": 0}, "on_each_pair's_order": {"agree": 2, "disagree": 1}}, "PBEsol against r²SCAN+rVV10": {"on_each_member's_sign": {"agree": 3, "disagree": 0}, "on_each_pair's_order": {"agree": 3, "disagree": 0}, "mean_difference": 4.43, "mean_absolute_difference_as_percent_of_the_mean_size": 5.9, "mean_absolute_difference_in_changes_between_members_as_percent_of_their_mean_size": 6.0}, "LDA against r²SCAN+rVV10": {"on_each_member's_sign": {"agree": 3, "disagree": 0}, "on_each_pair's_order": {"agree": 2, "disagree": 1}, "mean_difference": -2.8, "mean_absolute_difference_as_percent_of_the_mean_size": 16.9, "mean_absolute_difference_in_changes_between_members_as_percent_of_their_mean_size": 103.3}}}, {"quantity": "the gap, in eV", "methods_and_checks": [{"for": ["n = 0"], "about": "DFT in VASP at 0 K, in small ordered cells, from structures that the learned potential PET-MAD proposed. Each functional has its own relaxations, but for the hybrids and any G₀W₀, which are on the r²SCAN+rVV10 structures. Of the checks against measurements that bear on such cells, HSE06 passed 1 and missed none, as the members' records say."}, {"for": ["n = 1 in 16 formula units, Ti₁₆O₃₁S", "n = 1 in 8 formula units, Ti₈O₁₅S"], "about": "DFT in VASP at 0 K, in small ordered cells, from structures that the learned potential PET-MAD proposed. Each functional has its own relaxations, but for the hybrids and any G₀W₀, which are on the r²SCAN+rVV10 structures. Of the checks against measurements that bear on such cells, HSE06 passed 1 and missed none, as the members' records say. A doped cell is one arrangement in one shape of cell, either of which can decide the sign of a change."}], "members": [{"member": "n = 0", "r²SCAN+rVV10": 2.55, "PBEsol": 2.14, "LDA": 2.11, "HSE06": 3.69, "dielectric-dependent hybrid": 3.5, "G₀W₀": 3.91}, {"member": "n = 1 in 16 formula units, Ti₁₆O₃₁S", "note": "Its own record lists a doubt.", "r²SCAN+rVV10": 1.92, "PBEsol": 1.57, "LDA": 1.5, "HSE06": 2.86, "dielectric-dependent hybrid": 2.74}, {"member": "n = 1 in 8 formula units, Ti₈O₁₅S", "note": "Its own record lists a doubt.", "r²SCAN+rVV10": 1.85, "PBEsol": 1.52, "LDA": 1.52, "HSE06": 2.8, "dielectric-dependent hybrid": 2.65}], "agreement": {"margin": 0.02, "all methods": {"on_each_member's_sign": {"agree": 3, "disagree": 0}, "on_each_pair's_order": {"agree": 2, "disagree": 0, "too_close_to_tell": 1}}, "PBEsol against r²SCAN+rVV10": {"on_each_member's_sign": {"agree": 3, "disagree": 0}, "on_each_pair's_order": {"agree": 3, "disagree": 0}, "mean_difference": -0.363, "mean_absolute_difference_as_percent_of_the_mean_size": 17.2, "mean_absolute_difference_in_changes_between_members_as_percent_of_their_mean_size": 11.4}, "LDA against r²SCAN+rVV10": {"on_each_member's_sign": {"agree": 3, "disagree": 0}, "on_each_pair's_order": {"agree": 2, "disagree": 0, "too_close_to_tell": 1}, "mean_difference": -0.397, "mean_absolute_difference_as_percent_of_the_mean_size": 18.8, "mean_absolute_difference_in_changes_between_members_as_percent_of_their_mean_size": 15.7}, "HSE06 against r²SCAN+rVV10": {"on_each_member's_sign": {"agree": 3, "disagree": 0}, "on_each_pair's_order": {"agree": 3, "disagree": 0}, "mean_difference": 1.01, "mean_absolute_difference_as_percent_of_the_mean_size": 47.9, "mean_absolute_difference_in_changes_between_members_as_percent_of_their_mean_size": 28.6}, "dielectric-dependent hybrid against r²SCAN+rVV10": {"on_each_member's_sign": {"agree": 3, "disagree": 0}, "on_each_pair's_order": {"agree": 3, "disagree": 0}, "mean_difference": 0.857, "mean_absolute_difference_as_percent_of_the_mean_size": 40.7, "mean_absolute_difference_in_changes_between_members_as_percent_of_their_mean_size": 21.4}}}]}